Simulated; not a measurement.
{"formula": "Sr4BiTe2Br", "space_group": "I4/mmm", "property": "Bader charges", "method": {"name": "r²SCAN+rVV10, with Bader's analysis of the density", "program": "our DFT code", "known_error": "In our tests on over 100 crystals, our DFT code's and VASP's mean charges of an element differed by 0.01 e in the median, and by about 0.3 e at most, in perchlorates, where our DFT code's match a calculation with all the electrons."}, "notes": ["A Bader charge is not an oxidation state: in a salt it's usually smaller, and in an alloy it also counts how the atoms share the space.", "Our own script averages the atoms' charges, and gives any maximum of the density on a bond between two like atoms of a non-metal or metalloid to those atoms.", "The values leave out spin–orbit coupling.", "The remaining notes are on the crystal's structure and ground state.", "Without spin–orbit coupling, the gap in r²SCAN+rVV10 of a compound of Pb, Bi or Po can be far wider than the real one, as it is in PbTe and Bi₂Te₃.", "With spin–orbit coupling a gap in r²SCAN+rVV10 is usually too narrow, so it needn't be nearer the real one than the gap without."], "structure": {"cell": {"a": 6.631, "c": 13.382}, "sites": [["Sr", "4c", 0, 0.5, 0], ["Sr", "4e", 0, 0, 0.2432], ["Bi", "2a", 0, 0, 0], ["Te", "4d", 0, 0.5, 0.25], ["Br", "2b", 0, 0, 0.5]], "relaxed_in": "r²SCAN+rVV10", "starting_structure": "a calculated one from the Alexandria database"}, "values": {"mean_charges_e": {"Sr": 1.46, "Bi": -1.94, "Te": -1.51, "Br": -0.9}, "mean_basin_volumes_Å3": {"Sr": 21.2, "Bi": 59.0, "Te": 54.0, "Br": 42.4}}, "ground_state": {"method": "r²SCAN+rVV10", "program": "our DFT code", "energy_above_hull_meV_per_atom": 20, "magnetic_order": "none"}, "run_times": {"this_property": ["Our DFT code, r²SCAN+rVV10 single point with Bader charges (8 atoms, 147 k-points): 35 s on 4 vCPUs (Intel Xeon)."]}}